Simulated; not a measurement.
{"title": "Ge dissolved in NbC", "series": ["Ge in conducting carbides, between the sites", "Ge in conducting carbides, on a metal's site", "Ge in conducting carbides, on a non-metal's site", "Guests in NbC, between the sites", "Guests in NbC, on the C site", "Guests in NbC, on the Nb site"], "method": "Plane-wave PAW DFT in our DFT code, in a neutral periodic cell of the ideal crystal, of fixed size, at 0 K, with no zero-point energy or spin–orbit coupling. The learned potentials PET-MAD-S 1.6 and PET-OMat-S 1.0 proposed starting structures, and give none of the values. r²SCAN relaxed them with quicker settings: a 2×2×2 k-mesh, a smearing of 0.2 eV, coarser grids, larger cores for a host's late metals, and plane waves that fade out around 390 eV. r²SCAN's energies are single points at those structures, on a 5×5×5 mesh (interpolated from a coarser one) with that cutoff at 390 eV and a search for lower electronic and magnetic states, and are extrapolated from a smearing of 0.1 eV to none. PBEsol, RPBE and optB86b-vdW gave single points on the coarse mesh, with spin only where r²SCAN has moments and with those structures stretched to each one's own lattice, and take r²SCAN's correction for the mesh.", "definitions": "A solution energy is that of putting one guest atom in the crystal, and is positive where that costs energy. The guest comes from diamond-cubic Ge. A removed host atom goes to a reservoir at either of two limits. Each is where the host meets that pure element (body-centred cubic Nb; diamond) or, if that comes first, where the other element's vacancies cost nothing. Each method has its own limits, which are named as in r²SCAN. These are outer bounds, which ignore antisites, the host's other compounds and any that the guest would form. A relaxation volume is by how much the defect would swell a free crystal, from the cell's pressure. The strain energy is roughly what that swelling would take off the solution energy, and hasn't been taken off. A route's highest saddle includes the making of any vacancy, and so is its activation energy in equilibrium, along its easiest direction. Routes and sites that aren't listed aren't compared, and may be lower.", "known_errors": "These solution energies haven't been checked against measurements. Interstitials' barriers in compounds haven't been checked against measurements. In compounds, activation energies were on average 51% off the measured ones, and 9 of 10 were too high. That misses our mark for the values. In tests, a final mesh 1.6 times as dense moved 9 solution energies by 0.03 eV on average (0.9% of their size, and 0.06 eV at most). Cells of twice the size moved 15 solution energies by 0.05 eV on average (1.4% of their size, and 0.19 eV at most). VASP in our DFT code's place moved 9 solution energies by 0.01 eV on average (0.3% of their size, and 0.03 eV at most).", "doubts": ["Some of these results are doubtful; see the notes after them."], "host": {"name": "NbC", "structure": "rock salt", "space_group": "Fm-3m (225)", "r²SCAN lattice constants, Å": [4.482, 4.482, 4.482], "r²SCAN bulk modulus, GPa": 311, "supercell": "128 sites, at least 12.68 Å from their images", "formation energy, eV per atom": {"r²SCAN": -0.69, "PBEsol": -0.63, "RPBE": -0.61, "optB86b-vdW": -0.65}, "r²SCAN mean Bader charges, e": {"Nb": 1.85, "C": -1.85}, "r²SCAN chemical potentials, in eV from the pure elements'": {"Nb-rich (where C vacancies cost nothing)": {"Nb": -1.32, "C": -0.06}, "C-rich": {"Nb": -1.38, "C": 0.0}}}, "sites": {"on the Nb site": {"solution energy, eV": {"against pure Nb": {"r²SCAN": 4.79, "PBEsol": 4.48, "RPBE": 4.45, "optB86b-vdW": 4.51}, "Nb-rich (where C vacancies cost nothing)": {"r²SCAN": 3.47, "optB86b-vdW": 3.34}, "C-rich": {"r²SCAN": 3.41, "optB86b-vdW": 3.21}}, "agreement": "r²SCAN, PBEsol, RPBE and optB86b-vdW put its value against pure Nb from 4.45 to 4.79 eV, a spread of 7% of r²SCAN's value.", "in r²SCAN": {"guest's nearest atoms' distances, Å": {"C": [2.2, 2.2, 2.2, 2.2, 2.2, 2.2]}, "guest's Bader charge, e": 1.36, "guest's Bader volume, Å³": 9.7, "guest's moment, μB": 0.0, "relaxation volume, Å³": -0.4, "those distances in the perfect crystal, Å": {"C": [2.24, 2.24, 2.24, 2.24, 2.24, 2.24]}, "guest's distance from the site, Å": 0.0, "largest move of a host atom, Å": 0.04, "strain energy of the fixed cell, eV": 0.0, "atoms around the guest (x y z from it, Å)": "C 0.00 -2.20 0.00; C 0.00 0.00 -2.20; C -2.20 0.00 0.00; C 0.00 2.20 0.00; C 2.20 0.00 0.00; C 0.00 0.00 2.20; Nb -2.25 -2.25 0.02; Nb 0.02 -2.25 -2.25; Nb -2.25 0.02 -2.25; Nb 2.26 -0.01 2.26; Nb -0.01 2.26 2.25; Nb 2.26 2.26 -0.01; Nb -2.26 0.00 2.26; Nb 2.26 -2.26 0.00; Nb 0.00 -2.26 2.26; Nb 0.00 2.26 -2.26; Nb -2.26 2.27 0.00; Nb 2.26 0.00 -2.26"}}, "on the C site": {"solution energy, eV": {"against pure C": {"r²SCAN": 3.73, "PBEsol": 3.47, "RPBE": 3.62, "optB86b-vdW": 3.57}, "Nb-rich (where C vacancies cost nothing)": {"r²SCAN": 3.66, "optB86b-vdW": 3.45}, "C-rich": {"r²SCAN": 3.73, "optB86b-vdW": 3.57}}, "agreement": "r²SCAN, PBEsol, RPBE and optB86b-vdW put its value against pure C from 3.47 to 3.73 eV, a spread of 7% of r²SCAN's value.", "in r²SCAN": {"guest's nearest atoms' distances, Å": {"Nb": [2.44, 2.44, 2.44, 2.44, 2.44, 2.44]}, "guest's Bader charge, e": -1.0, "guest's Bader volume, Å³": 16.1, "guest's moment, μB": 0.0, "relaxation volume, Å³": 12.5, "those distances in the perfect crystal, Å": {"Nb": [2.24, 2.24, 2.24, 2.24, 2.24, 2.24]}, "guest's distance from the site, Å": 0.0, "largest move of a host atom, Å": 0.2, "strain energy of the fixed cell, eV": 0.11, "atoms around the guest (x y z from it, Å)": "Nb -2.44 0.01 0.01; Nb -0.01 -0.01 2.44; Nb -0.01 2.44 -0.01; Nb 2.44 -0.01 -0.01; Nb 0.01 -2.44 0.01; Nb 0.01 0.01 -2.44; C -2.25 -2.25 0.00; C 0.00 -2.25 -2.25; C 0.00 2.25 2.25; C -2.25 0.00 -2.25; C 2.25 2.25 0.00; C 2.25 0.00 2.25; C -2.25 0.00 2.25; C 0.00 -2.25 2.25; C 2.25 0.00 -2.25; C -2.25 2.25 0.00; C 0.00 2.25 -2.25; C 2.25 -2.25 0.00"}}, "added, as an interstitial": {"solution energy, eV": {"r²SCAN": 7.84, "PBEsol": 7.48, "RPBE": 7.59, "optB86b-vdW": 7.68}, "agreement": "r²SCAN, PBEsol, RPBE and optB86b-vdW put it from 7.48 to 7.84 eV, a spread of 5% of r²SCAN's value.", "in r²SCAN": {"form": "The guest is on a site of C, 0.14 Å from its centre. An atom of C (1.9 Å from the guest) lies off the sites, 1.37 Å from an atom of C.", "guest's nearest atoms' distances, Å": {"C": [1.93], "Nb": [2.48, 2.48, 2.48, 2.49, 2.49, 2.5]}, "guest's Bader charge, e": -0.54, "guest's Bader volume, Å³": 14.7, "guest's moment, μB": 0.0, "relaxation volume, Å³": 21.7, "atoms around the guest (x y z from it, Å)": "C 1.32 1.32 0.48; Nb -0.11 -0.11 -2.47; Nb 2.46 -0.34 -0.13; Nb -0.34 2.46 -0.13; Nb -2.49 -0.11 -0.05; Nb -0.11 -2.49 -0.05; Nb -0.16 -0.16 2.49; C 2.19 2.19 -0.14; C 2.19 -0.17 2.27; C -0.17 2.19 2.27; C 2.18 -0.11 -2.30; C -0.11 2.18 -2.30; C -0.09 -2.35 2.22; C -2.35 -0.09 2.22; C 2.18 -2.41 -0.05; C -2.41 2.18 -0.05; C -0.09 -2.34 -2.29; C -2.34 -0.09 -2.29; C -2.33 -2.33 -0.04", "strain energy of the fixed cell, eV": 0.32}}}, "compared": {"Nb-rich (where C vacancies cost nothing)": {"lowest of these sites": {"r²SCAN": "Nb site", "optB86b-vdW": "Nb site"}, "each route's highest saddle over the guest on its lowest site, eV": {"as an interstitial": {"r²SCAN": 7.74, "optB86b-vdW": 7.83}, "by Nb vacancies": {"r²SCAN": 7.1, "optB86b-vdW": 7.84}, "by C vacancies": {"r²SCAN": 3.49, "optB86b-vdW": 3.37}}, "lowest of these routes": {"r²SCAN": "by C vacancies", "optB86b-vdW": "by C vacancies"}}, "C-rich": {"lowest of these sites": {"r²SCAN": "Nb site", "optB86b-vdW": "Nb site"}, "each route's highest saddle over the guest on its lowest site, eV": {"as an interstitial": {"r²SCAN": 7.81, "optB86b-vdW": 7.96}, "by Nb vacancies": {"r²SCAN": 7.03, "optB86b-vdW": 7.71}, "by C vacancies": {"r²SCAN": 3.67, "optB86b-vdW": 3.75}}, "lowest of these routes": {"r²SCAN": "by C vacancies", "optB86b-vdW": "by C vacancies"}}}, "notes_on_the_results": {"doubts": ["In PBEsol and RPBE, unlike r²SCAN, this ideal crystal would gain by forming vacancies or its elements at any chemical potentials, so they have no values at the limits. In PBEsol that may come only from a slight distortion of the perfect supercell.", "The route as an interstitial has doubts, which its own record lists.", "The route by Nb vacancies has doubts, which its own record lists.", "The route by C vacancies has doubts, which its own record lists."]}, "run_times": ["r²SCAN relaxation of the perfect supercell, in our DFT code (128 atoms): 99 s on 16 vCPUs (AMD EPYC).", "r²SCAN single points at the full cutoff, on the fine mesh with a search for lower electronic states, and on the coarse mesh, in our DFT code (128 atoms): 658 s on 16 vCPUs (AMD EPYC).", "single points in PBEsol, RPBE, optB86b-vdW, in our DFT code (128 atoms): 96 s on 8 vCPUs (AMD EPYC).", "relaxations of a reference crystal or molecule in each functional, in our DFT code, 8 runs (1 to 8 atoms): 4 to 17 s each on 8 vCPUs (AMD EPYC).", "a search for single sites' forms with the learned potential PET-OMat-S 1.0, which only proposes structures, 2 runs (128 atoms): 47 to 54 s each on 4 vCPUs (Intel Xeon).", "r²SCAN relaxations of one site, in our DFT code, 2 runs (128 atoms): 100 to 172 s each on 8 vCPUs (AMD EPYC 9755).", "r²SCAN single points at the full cutoff, on the fine mesh with a search for lower electronic states, and on the coarse mesh, in our DFT code, 7 runs (128 to 129 atoms): 26 to 35 s each on one H100.", "single points in PBEsol, RPBE, optB86b-vdW, in our DFT code, 3 runs (128 to 129 atoms): 11 to 27 s each on one H100.", "a search for forms and paths with the learned potential PET-OMat-S 1.0, which only proposes structures (129 atoms): 874 s on 8 vCPUs (Intel Xeon).", "a stretch of the search for the lowest path, which is many r²SCAN relaxations and elastic bands, in our DFT code, 2 runs (129 atoms): 175 to 195 s each on one H100.", "a search for forms and paths with the learned potential PET-MAD-S 1.6, which only proposes structures (129 atoms): 2,851 s on 8 vCPUs (AMD EPYC)."]}